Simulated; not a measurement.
{"formula": "Sm2Ti2O5S2", "space_group": "I4/mmm", "property": "an insulator's optical gap, which is its quasiparticle gap less the exciton's binding", "method": {"name": "G₀W₀ with the Wannier–Mott model, starting from the crystal as relaxed in r²SCAN", "program": "dft", "as_run": ["Optical gap by G₀W₀, with the Wannier–Mott model in place of the Bethe–Salpeter equation, in the DFT code, from r²SCAN's states on its structure from r²SCAN. Spin–orbit coupling, phonons and the ions' screening are left out."], "by_quantity": ["optical gap: G₀W₀ and the Wannier–Mott model, for the lowest exciton, which may be dark or indirect; with the binding by the Wannier–Mott model"], "in_general": "The lowest singlet exciton's binding energy is taken off G₀W₀'s gap from r²SCAN. Spin–orbit coupling, phonons and the ions' screening are left out. The result missed 45 measured optical gaps above 3 eV by 0.4 eV on average, against HSE06's 0.8. It averaged 0.3 eV too low above 5 eV. Those tests extrapolated the basis, where this calculation takes the DFT code's correction for it, and their errors needn't hold where compact d or f levels form a band edge. The DFT code calculates the quasiparticle levels and solves the equation. Our own scripts extrapolate both in k-points, apply the DFT code's correction for the incomplete basis, subtract the binding from the gap, and use the Wannier–Mott formula for an exciton that is too wide.", "caveats": ["No parameter was fitted to measurement, but r²SCAN is G₀W₀'s usual start here because it came nearest to measured gaps in tests, which may have included this crystal.", "Our PAW files hold the 4f electrons of Sm in the core, as those of a trivalent ion, so its 4f moments and levels are left out unless a method treats that shell by name."]}, "notes": ["Optical gap by G₀W₀, with the Wannier–Mott model in place of the Bethe–Salpeter equation, in the DFT code, from r²SCAN's states on its structure from r²SCAN. Spin–orbit coupling, phonons and the ions' screening are left out."], "caution": "Some of these results are doubtful; see the notes after them.", "values": {"optical_gap_by_G₀W₀_and_the_Wannier–Mott_model_in_eV": "2.24 (with the binding by the Wannier–Mott model)", "energy_of_the_lowest_direct_exciton_by_G₀W₀_and_the_Wannier–Mott_model_in_eV": 2.24, "excess_of_the_least_direct_gap_over_the_band_gap_by_G₀W₀_before_the_exciton_in_eV": 0, "binding_energy_of_the_exciton_that_the_optical_gap_counts_in_eV": null, "band_gap_by_G₀W₀_before_the_exciton_in_eV": 2.36, "is_found_to_have_a_dark_or_weak_lowest_exciton_with_no_bright_line_within_0.4_eV_(counted_as_no_if_its_brightness_isn't_calculated)": false}, "structure": {"cell": {"a": 3.816, "c": 23.136}, "sites": [["Sm", "4e", 0, 0, 0.3344], ["Ti", "4e", 0, 0, 0.0776], ["O", "2a", 0, 0, 0], ["O", "8g", 0, 0.5, 0.0972], ["S", "4e", 0, 0, 0.2038]], "relaxed_in": "r²SCAN", "starting_structure": "a measured one from the Crystallography Open Database"}, "notes_on_the_results": {"notes": ["Band gap by G₀W₀: 2.36 eV, direct, at the zone-boundary point k = (0, 0, 1). Other k-points, in another valley or along a flat band, lie so near an edge in energy that whether the gap is direct is too close to tell. Taken at face value, the valence band is about as high at Γ as at the zone-boundary point k = (0, 0, 1), and the conduction band is about as high at Γ as at the zone-boundary point k = (0, 0, 1). In r²SCAN the valence-band top is at Γ, where G₀W₀'s band is too near its own top to tell which is higher. In r²SCAN the conduction-band bottom is at Γ, where G₀W₀'s band is too near its own bottom to tell which is lower. Here k is in the reciprocal axes of the conventional cell.", "The exciton is too wide for the equation's k-meshes, so its binding there isn't settled. The Wannier–Mott model stands in, with r²SCAN's masses and an electronic permittivity of 6.20 by perturbation theory. These bands suit that model poorly, so the value is rough, and probably too small, as it takes a mean of masses that differ greatly with direction. The exciton's brightness isn't calculated.", "Optical gap: 2.24 eV, with a numerical error of about 0.26 eV. That error's share from the basis isn't measured for this crystal, but is taken as 40% of G₀W₀'s correction for it, and at least 0.25 eV.", "The compact d levels of Ti converge very slowly with the basis in GW, so where they form a band edge, the gap rests on the DFT code's correction for that basis, and may be off by a few tenths of an eV. But its accuracy isn't established for Ti, where the error may be larger. The 4f electrons of Sm are held in the core, so this is the gap between the other bands, and any 4f level inside it is missed."], "on_the_method": {"caveats": ["The exciton is too wide for the equation's k-meshes, so its binding there isn't settled. The Wannier–Mott model stands in, with r²SCAN's masses and an electronic permittivity of 6.20 by perturbation theory. These bands suit that model poorly, so the value is rough, and probably too small, as it takes a mean of masses that differ greatly with direction.", "The compact d levels of Ti converge very slowly with the basis in GW, so where they form a band edge, the gap rests on the DFT code's correction for that basis, and may be off by a few tenths of an eV. But its accuracy isn't established for Ti, where the error may be larger."], "uncertainty_of_the_calculation": {"optical gap": "0.26 eV"}}}, "run_times": {"this_calculation": ["G₀W₀@r²SCAN quasiparticle energies with their ground state, 2 runs (11 atoms, 426 bands, 100 eV screening cutoff): 3.8 min (72 k-points) and 9.3 min (147 k-points) on 16 vCPUs (Intel Xeon).", "G₀W₀@r²SCAN quasiparticle energies without the basis correction, with their ground state (11 atoms, 147 k-points, 426 bands, 100 eV screening cutoff): 30 s on 16 vCPUs (Intel Xeon).", "G₀W₀@r²SCAN quasiparticle energies with the basis correction, with their ground state (11 atoms, 147 k-points, 270 bands, 100 eV screening cutoff): 33 s on 16 vCPUs (Intel Xeon).", "r²SCAN single point with band energies, 3 runs (11 atoms): from 7 s (49 k-points, bands at 29 k-points) to 20 s (256 k-points, bands at 53 k-points) on 4 vCPUs (Intel Xeon), summing to 39 s.", "r²SCAN DFPT permittivity and Born charges with their ground state (11 atoms, 256 k-points, 1,024-point k-mesh for the field's response in a reduced basis, 2,880-point k-mesh for the sum of the electric susceptibility): 3.2 min on 16 vCPUs (AMD EPYC).", "BSE@r²SCAN singlet and triplet excitons with their ground state and RPA screening, 4 runs (11 atoms, 5 valence and 4 conduction bands, 135 empty bands in the screening, 50 eV screening cutoff): from 13 s (49 k-points) to 5.5 min (169 k-points) on 16 vCPUs, summing to 6.5 min.", "Together these used 6.4 vCPU-hours."]}}